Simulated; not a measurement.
{"formula": "Mn2Fe5SiB2", "space_group": "P4/mbm", "property": "a calculation that gave no result", "of": {"calculation": "magnetocrystalline anisotropy", "settings": {"functional": "r2SCAN", "self-consistent": false}}, "method": {"name": "magnetocrystalline anisotropy, for the crystal as relaxed in r²SCAN", "program": "dft"}, "notes": ["The remaining notes are on the crystal's structure and ground state.", "r²SCAN puts the magnetic metals Cr, Fe and Co too low in energy beside many of their compounds, so one that has been made can seem unstable, most of all where that element is among its competing phases.", "r²SCAN can give a metal moments that are too large, or that the real one lacks, and can choose the wrong order."], "structure": {"cell": {"a": 8.446, "c": 2.836}, "sites": [["Mn", "4g", 0.1718, 0.6718, 0], ["Fe", "2c", 0, 0.5, 0.5], ["Fe", "8j", 0.0698, 0.2103, 0.5], ["Si", "2a", 0, 0, 0], ["B", "4g", 0.3767, 0.8767, 0]], "relaxed_in": "r²SCAN", "starting_structure": "a calculated one from the Alexandria database"}, "ground_state": {"method": "r²SCAN", "program": "dft", "energy_above_hull_meV_per_atom": 123, "magnetic_order": "ferrimagnetic"}, "notes_on_the_results": {"notes": ["The anisotropy is not settled, since the spins' response to spin–orbit coupling comes out unstable. An unstable response may be the method's fault, or the calculated collinear order may be no minimum."]}, "run_times": {"this_calculation": ["r²SCAN single point with force-theorem magnetic anisotropy, stopped by an error, 3 runs (20 atoms, 325 k-points, spin-polarised): 41 s to 1.9 min each on 16 vCPUs, summing to 4.4 min."]}}